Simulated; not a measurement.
{"formula": "Li6ReO6", "space_group": "P-1", "property": "Bader charges", "method": {"name": "r²SCAN, with Bader's analysis of the density", "program": "our DFT code", "known_error": "In our tests on over 100 crystals, our DFT code's and VASP's mean charges of an element differed by 0.01 e in the median, and by about 0.3 e at most, in perchlorates, where our DFT code's match a calculation with all the electrons."}, "notes": ["Sites are numbered by element in the order of the structure's list, and are given only where an element's atoms differ by 0.05 e or more.", "A Bader charge is not an oxidation state: in a salt it's usually smaller, and in an alloy it also counts how the atoms share the space.", "Our own script averages the atoms' charges, and gives any maximum of the density on a bond between two like atoms of a non-metal or metalloid to those atoms.", "The values leave out spin–orbit coupling.", "The remaining notes are on the crystal's structure and ground state.", "The magnetic orders were compared without spin–orbit coupling, which is strong on Re, and can change which is lowest.", "r²SCAN can choose the wrong magnetic order, or give one to a crystal that really has none."], "caution": "The crystal's structure or ground state is in some doubt; see the notes after the results.", "values": {"mean_charges_e": {"Li": 0.89, "Re": 2.82, "O": -1.36}, "charges_of_unlike_sites_e": {"O1": -1.39, "O2": -1.4, "O3": -1.3}, "mean_basin_volumes_Å3": {"Li": 3.0, "Re": 9.3, "O": 15.5}}, "structure": {"cell": {"a": 5.01, "b": 5.06, "c": 5.105, "alpha": 100.94, "beta": 98.07, "gamma": 103.24}, "sites": [["Li", "2i", 0.0936, 0.2905, 0.5797], ["Li", "2i", 0.2785, 0.5926, 0.0932], ["Li", "2i", 0.3952, 0.9085, 0.6862], ["Re", "1a", 0, 0, 0], ["O", "2i", 0.0657, 0.6674, 0.7809], ["O", "2i", 0.2219, 0.9506, 0.3271], ["O", "2i", 0.3184, 0.2193, 0.921]], "relaxed_in": "r²SCAN", "starting_structure": "a calculated one, made by putting other elements into a structure from the Materials Project or the Crystallography Open Database and relaxing it with the learned potential PET-OMat"}, "ground_state": {"method": "r²SCAN", "program": "our DFT code", "energy_above_hull_meV_per_atom": 21, "magnetic_order": "ferromagnetic", "kind_of_order_is_decided_in_this_method": false}, "notes_on_the_results": {"notes": ["The remaining notes are on the crystal's structure and ground state.", "The crystal's relaxation began in space group R-3 with 13 atoms in the primitive cell, and didn't keep that symmetry.", "The magnetic order is undecided, since the lowest states are too close to rank with confidence.", "The gap depends on the order: in r²SCAN and on the same k-points, another state, with opposed spins and no net moment, has a gap that is 0.14 eV wider.", "Without a U, the gap in r²SCAN of a compound with moments on an open d shell can be several times too narrow."]}, "run_times": {"this_property": ["Our DFT code, r²SCAN single point with Bader charges (13 atoms, 336 k-points, spin-polarised): 38 s on 16 vCPUs (Intel Xeon)."]}}